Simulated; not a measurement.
{"formula": "Ag2MgSiSe4", "space_group": "I-42m", "property": "band gap", "method": {"name": "HSE06, without phonons or spin–orbit coupling, but for the values that name the coupling", "program": "dft", "known_error": "In our tests on 80 compounds of Cu or Ag, HSE06 missed the measured gap by 0.35 eV on average, and was usually too narrow."}, "notes": ["Coordinates of k are in the reciprocal axes of the conventional cell."], "structure": {"cell": {"a": 5.743, "c": 12.034}, "sites": [["Ag", "4d", 0, 0.5, 0.25], ["Mg", "2a", 0, 0, 0], ["Si", "2b", 0, 0, 0.5], ["Se", "8i", 0.2267, 0.2267, 0.3874]], "relaxed_in": "r²SCAN+rVV10", "starting_structure": "a calculated one, made by putting other elements into a structure from the Materials Project or the Crystallography Open Database and relaxing it with the learned potential PET-OMat"}, "values": {"band_gap_eV": 1.83, "gap_type": "indirect", "valence_top_at": "zone-boundary point k = (0.5, 0.5, 0)", "conduction_bottom_at": "Γ", "least_direct_gap_eV": 1.86, "least_direct_gap_at": "Γ", "band_gap_with_spin_orbit_eV": 1.81}, "ground_state": {"method": "r²SCAN+rVV10", "program": "dft", "energy_above_hull_meV_per_atom": 55, "band_gap_eV": 1.24, "magnetic_order": "none"}, "notes_on_the_results": {"notes": ["The gap with spin–orbit coupling is HSE06's, less the 0.02 eV that the coupling takes from the gap in r²SCAN on this structure.", "In r²SCAN the coupling makes the gap direct."]}, "run_times": {"this_property": ["HSE06 single point with band energies (8 atoms, 75 k-points, bands at 2 k-points): 31 s on 16 vCPUs (AMD EPYC).", "r²SCAN single point, 2 runs (8 atoms): 7 s (75 k-points) and 11 s (200 k-points) on 4 vCPUs (AMD EPYC).", "r²SCAN single point with band energies, 3 runs (8 atoms, 75 k-points): from 8 s (bands at 10 k-points) to 17 s (bands at 50 k-points) on 4 vCPUs (AMD EPYC), summing to 35 s.", "r²SCAN+SOC single point with band energies (8 atoms, 75 k-points, with a search for the band edges over many further k-points): 23 s on 16 vCPUs (AMD EPYC).", "Together these used 18 vCPU-minutes.", "Of these, the runs added for a study of the band edges with spin–orbit coupling (methods run: r²SCAN, r²SCAN+SOC) used 9.7 vCPU-minutes.", "A calculation may also rest on runs that weren't added for it."]}}